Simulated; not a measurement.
{"subject": "A step of wet etching: the Si–H bond of Si(OH)₃–H, attacked in water by peracetic acid, as an oxidant, with 3 further water molecules", "context": "The molecule can be a dissolved product of etching. The etchant is met in mixtures of HF, H₂O₂ and acetic acid. Clusters and etchants are crossed systematically, so this needn't be a workable etch, and one step's rate isn't a film's etch rate.", "cluster_smiles": "O[Si:1](O)(O)[H:2]", "etchant_smiles": "[OH:3][O:4]C(C)=O", "numbered_atoms": "1 is the centre, 2 leaves it, and 3 or an atom like it attacks, and parts from 4. Protons on N, O, S and halogens are free to move, so the names are of the starting forms.", "total_charge": 0, "method": {"search": "A learned potential (OrbMol-v2), with a correction for the solvent that we fitted to DFT, searched at random for the complexes, intermediates and saddles, with protons passing directly or by way of the other molecules. It kept only paths on which the named etchant breaks the named bond, though a water may bind the centre too, and which leave the cluster's other bonds whole. So an attack by another of the molecules, on another bond or on a capping group may be faster. Most of that search ran on a quicker network that we taught to copy the potential, which then refined the lowest. All structures are closed shells, so no path by way of radicals, or of the solid's own electrons and holes, was searched.", "structures_and_vibrations": "B3LYP-D4 in PySCF, in a C-PCM continuum of water with SMD's radii (but at least 2 Å for metals), then converged the lowest candidates, followed each saddle downhill to both its ends by relaxations in short steps, and gave the vibrations, by differences of its forces. Its basis is def2-SVP on H to F, and def2-TZVP on heavier atoms without the main groups' f functions, with diffuse functions on N, chalcogens and halogens. Every structure, vibration and energy here is from DFT or beyond. ", "energies": "Final energies are single points by PySCF, in the def2-TZVPD basis with density fitting, in SMD's continuum of water at 25 °C, with SMD18's radii for Br and I and at least 2 Å for each metal. Elements past Kr have def2's scalar-relativistic core potentials, and there is no other relativity, no spin–orbit coupling and no counterpoise correction. The second continuum is C-PCM, with 1.2 times the van der Waals radii (1.32 Å for H, and at least 2.4 Å for metals) and no surface tensions. The values in a vacuum are on the same structures. There most ions with two or more negative charges don't bind their last electrons, which only the basis holds in. CCSD(T) is a composite estimate of its basis limit in a vacuum, with ωB97M-V's solvation energy added: Hartree–Fock in quadruple zeta, MP2's correlation extrapolated from triple and quadruple zeta (both by PySCF), and Psi4's DLPNO-CCSD(T) less its local MP2 in triple zeta, with its normal cut-offs, but for a tight one on pairs and looser ones on triples. The bases are jun-cc-pV(n+d)Z for H, B to F and Al to Cl, cc-pwCVnZ for the d block, and aug-cc-pwCVnZ less its highest diffuse shell for the heavier p block, with core potentials from Cu on. The d block's outer cores and the heavier p block's d shells are correlated, and other cores are frozen. On 14 small reactions of ours, the local approximation was 0.014 eV (0.6% of their mean size) from canonical CCSD(T) on average, and at most 0.04 eV (3%), and bound every complex a little too weakly.", "charges_and_bond_orders": "Charges, Wiberg's bond orders (both in intrinsic atomic orbitals) and frontier levels are ωB97M-V's in SMD. Atoms are numbered by their lines in that point's own structure, and angles are in degrees.", "free_energies": "A free energy adds to each method's energy the zero-point and thermal terms of a rigid rotor and harmonic oscillator, with Grimme's free-rotor entropy for soft modes, at 1 mol/L. Each state is the lowest arrangement that was found for it, with no symmetry number or entropy of conformers, so values are for one bond. Changes of conformer and of hydrogen bonds, the moves of protons away from an intermediate's centre or within the reactants' and products' complexes, and a metal's uptake of water are all taken to be fast.", "barriers_and_rates": "The barrier is the largest rise in free energy along the path, from the separate reactants, their complex, or any intermediate that is reached before that rise's top. B3LYP-D4, with estimated thermal terms, judges which minima off the path are so reached. But where such a minimum seemed deep enough to raise the barrier, and its way in lay within about 30 kJ/mol of that top, ωB97M-V at 25 °C settles it for all methods. Every method's barrier is along the path that is lowest by ωB97M-V, which needn't be its own lowest. Rates are Eyring's, with no tunnelling or recrossing. The continuum is that of pure water at 25 °C at every temperature, which is a rough stand-in for a hot or concentrated bath, and its own entropy is counted in the energy. Bringing molecules together costs a gas's entropy here, so a barrier from the separate reactants probably grows too fast with temperature, by roughly 15 kJ/mol in 100 K, and these rates give no reliable activation energy."}, "known_errors": "These calculations missed their check against measurements, in every method. On 31 measured rates of molecules in water, ωB97M-V's barriers are 13 kJ/mol (17%) off on average, which is over a hundredfold in rate. It orders 49 of 53 clearly different pairs of molecules' rates rightly, but its differences are about as far off as the measured ones are large. Against 19 etch rates of Si, Ge and their compounds, each taken as one site's barrier, it's 27 kJ/mol (30%) off, and orders only 16 of 21 clear pairs rightly, so it doesn't predict selectivities. Its 22 activation energies are 30 kJ/mol (51%) too low on average. No molecule tested an oxidation, fluoride's attack on Si, or any bond of Si or Ge but Si–O, and nothing tested HfO₂, ZrO₂, a low-k film or any III–V compound but AlN. For Si–Si and Si–H bonds, ωB97M-V's barriers are 4 kJ/mol (5%) off on average against five etch rates of silicon, in baths with no oxidant. In our oxidations by peroxides, ωB97M-V is on average 14 kJ/mol (about 12% of the barrier) above CCSD(T) at 100 highest saddles whose O–O is over 1.7 Å, by up to 49, but on average level with it at 292 shorter ones. So a barrier with a long O–O is probably too high, and its choice between two mechanisms with unlike O–O lengths is unreliable. The products' complex is the lowest oxidised form that was found, which may lie further steps beyond the last saddle. In our own tests, three new searches in place of the one, with an earlier and less thorough way of following them up, moved 102 barriers by 4 kJ/mol (6%) on average, 13 of them by over 10, and by at most 26. Converging and vibrating the structures again in a triple-zeta basis on every atom moved 21 smaller cases' barriers by 1.2 kJ/mol (1.4%) on average, and by at most 4. The forces leave out the grid's response. Adding it, on a finer grid, moved 34 structures' free energies by 0.3 kJ/mol on average (0.4% of a typical barrier), and by at most 3.", "separate_reactants": {"about": "The zero of every level is the cluster alone at 1 mol/L, and the etchant together with its waters at 1 mol/L, each in the continuum.", "cluster": {"centre": "Si2", "centre's_charge": 1.71, "centre's_neighbours": [{"atoms": "Si2–H6", "group": "H, which leaves", "length_ang": 1.467, "bond_order": 0.85, "charge": -0.22}, {"atoms": "Si2–O1", "group": "OH", "length_ang": 1.639, "bond_order": 0.76, "charge": -0.92, "hydrogen_bonds_accepted": 0, "angle_from_the_leaving_atom": 106}, {"atoms": "Si2–O3", "group": "OH", "length_ang": 1.643, "bond_order": 0.76, "charge": -0.92, "hydrogen_bonds_accepted": 0, "angle_from_the_leaving_atom": 105}, {"atoms": "Si2–O4", "group": "OH", "length_ang": 1.646, "bond_order": 0.74, "charge": -0.92, "hydrogen_bonds_accepted": 0, "angle_from_the_leaving_atom": 114}], "highest_filled_eV": -11.606, "lowest_empty_eV": 0.813}, "etchant_with_its_waters": {"molecules": "C₂H₄O₃ + 3 H₂O", "highest_filled_eV": -11.032}}, "mechanism": "oxidation in several steps", "lowest_path_found": [{"point": "the reactants' complex", "molecules": "C₂H₄O₃ + SiH₄O₃ + 3 H₂O", "free_energy_at_25_C_kJ_per_mol": {"ωB97M-V": 10.5, "PBE0-D3(BJ)": 8.2, "r²SCAN-D4": 4.9, "LC-ωPBE-D3(BJ)": 13.7, "ωB97M-V in C-PCM": 18.1}, "energy_without_thermal_terms_by_ωB97M-V_kJ_per_mol": -51.5, "centre": "Si2", "centre's_charge": 1.68, "centre's_neighbours": [{"atoms": "Si2–H5", "group": "H, which leaves", "length_ang": 1.47, "bond_order": 0.85, "charge": -0.22}, {"atoms": "Si2–O1", "group": "OH", "length_ang": 1.633, "bond_order": 0.79, "charge": -0.94, "hydrogen_bonds_accepted": 0, "angle_from_the_leaving_atom": 106}, {"atoms": "Si2–O3", "group": "OH", "length_ang": 1.656, "bond_order": 0.71, "charge": -0.9, "hydrogen_bonds_accepted": 1, "angle_from_the_leaving_atom": 112}, {"atoms": "Si2–O4", "group": "OH", "length_ang": 1.637, "bond_order": 0.78, "charge": -0.94, "hydrogen_bonds_accepted": 0, "angle_from_the_leaving_atom": 107}]}, {"point": "saddle 1", "what": "Between the two ends of its descents, Si2–O6 forms and H17 moves from O6 to O11.", "unstable_mode_per_cm": "508i", "that_mode_mostly_changes": ["O6–H17", "O11–H17"], "free_energy_at_25_C_kJ_per_mol": {"ωB97M-V": 65.2, "PBE0-D3(BJ)": 62.4, "r²SCAN-D4": 54.3, "LC-ωPBE-D3(BJ)": 66.2, "ωB97M-V in C-PCM": 70.4}, "energy_without_thermal_terms_by_ωB97M-V_kJ_per_mol": 10.6, "note": "By ωB97M-V, with the thermal terms, it lies under a neighbouring minimum, and so is no barrier from that side.", "centre": "Si2", "centre's_charge": 1.64, "centre's_neighbours": [{"atoms": "Si2–H5", "group": "H, which leaves", "length_ang": 1.468, "bond_order": 0.82, "charge": -0.23}, {"atoms": "Si2–O1", "group": "OH", "length_ang": 1.7, "bond_order": 0.68, "charge": -0.94, "hydrogen_bonds_accepted": 0, "angle_from_the_leaving_atom": 95}, {"atoms": "Si2–O3", "group": "OH", "length_ang": 1.678, "bond_order": 0.69, "charge": -0.88, "hydrogen_bonds_accepted": 1, "angle_from_the_leaving_atom": 121}, {"atoms": "Si2–O4", "group": "OH", "length_ang": 1.678, "bond_order": 0.69, "charge": -0.88, "hydrogen_bonds_accepted": 1, "angle_from_the_leaving_atom": 118}, {"atoms": "Si2–O6", "group": "O(O)", "length_ang": 2.104, "bond_order": 0.28, "charge": -0.42, "hydrogen_bonds_accepted": 1, "angle_from_the_leaving_atom": 81}], "other_changing_bonds": [{"atoms": "O6–H17", "length_ang": 1.213, "bond_order": 0.41}, {"atoms": "O11–H17", "length_ang": 1.206, "bond_order": 0.42}]}, {"point": "intermediate 1", "what": "an adduct", "molecules": "SiC₂H₇O₆⁻ + H₃O⁺ + 2 H₂O", "free_energy_at_25_C_kJ_per_mol": {"ωB97M-V": 66.2, "PBE0-D3(BJ)": 60.2, "r²SCAN-D4": 51.1, "LC-ωPBE-D3(BJ)": 66.8, "ωB97M-V in C-PCM": 70.3}, "energy_without_thermal_terms_by_ωB97M-V_kJ_per_mol": -3.0, "centre": "Si2", "centre's_charge": 1.63, "centre's_neighbours": [{"atoms": "Si2–H5", "group": "H, which leaves", "length_ang": 1.48, "bond_order": 0.82, "charge": -0.25}, {"atoms": "Si2–O1", "group": "OH", "length_ang": 1.774, "bond_order": 0.53, "charge": -0.85, "hydrogen_bonds_accepted": 1, "angle_from_the_leaving_atom": 93}, {"atoms": "Si2–O3", "group": "OH", "length_ang": 1.69, "bond_order": 0.67, "charge": -0.88, "hydrogen_bonds_accepted": 1, "angle_from_the_leaving_atom": 122}, {"atoms": "Si2–O4", "group": "OH", "length_ang": 1.681, "bond_order": 0.69, "charge": -0.89, "hydrogen_bonds_accepted": 1, "angle_from_the_leaving_atom": 120}, {"atoms": "Si2–O6", "group": "O(O)", "length_ang": 1.881, "bond_order": 0.45, "charge": -0.56, "hydrogen_bonds_accepted": 0, "angle_from_the_leaving_atom": 89}]}, {"point": "saddle 2", "what": "Between the two ends of its descents, H23 moves from O13 to O12 and H24 moves from O12 to O1.", "unstable_mode_per_cm": "506i", "that_mode_mostly_changes": ["O13–H23", "O12–H23"], "free_energy_at_25_C_kJ_per_mol": {"ωB97M-V": 70.2, "PBE0-D3(BJ)": 61.9, "r²SCAN-D4": 50.0, "LC-ωPBE-D3(BJ)": 70.6, "ωB97M-V in C-PCM": 80.4}, "energy_without_thermal_terms_by_ωB97M-V_kJ_per_mol": 3.1, "centre": "Si2", "centre's_charge": 1.62, "centre's_neighbours": [{"atoms": "Si2–H5", "group": "H, which leaves", "length_ang": 1.487, "bond_order": 0.8, "charge": -0.24}, {"atoms": "Si2–O1", "group": "OH", "length_ang": 1.763, "bond_order": 0.55, "charge": -0.87, "hydrogen_bonds_accepted": 1, "angle_from_the_leaving_atom": 93}, {"atoms": "Si2–O3", "group": "OH", "length_ang": 1.688, "bond_order": 0.68, "charge": -0.89, "hydrogen_bonds_accepted": 1, "angle_from_the_leaving_atom": 127}, {"atoms": "Si2–O4", "group": "OH", "length_ang": 1.689, "bond_order": 0.67, "charge": -0.89, "hydrogen_bonds_accepted": 1, "angle_from_the_leaving_atom": 118}, {"atoms": "Si2–O6", "group": "O(O)", "length_ang": 1.865, "bond_order": 0.48, "charge": -0.55, "hydrogen_bonds_accepted": 0, "angle_from_the_leaving_atom": 80}], "other_changing_bonds": [{"atoms": "O1–H24", "length_ang": 1.501, "bond_order": 0.21}, {"atoms": "O12–H23", "length_ang": 1.166, "bond_order": 0.46}, {"atoms": "O12–H24", "length_ang": 1.041, "bond_order": 0.63}, {"atoms": "O13–H23", "length_ang": 1.263, "bond_order": 0.38}]}, {"point": "intermediate 2", "what": "an adduct", "molecules": "SiC₂H₈O₆ + 3 H₂O", "free_energy_at_25_C_kJ_per_mol": {"ωB97M-V": 44.0, "PBE0-D3(BJ)": 43.7, "r²SCAN-D4": 36.6, "LC-ωPBE-D3(BJ)": 46.8, "ωB97M-V in C-PCM": 46.3}, "energy_without_thermal_terms_by_ωB97M-V_kJ_per_mol": -16.5, "centre": "Si2", "centre's_charge": 1.63, "centre's_neighbours": [{"atoms": "Si2–H5", "group": "H, which leaves", "length_ang": 1.478, "bond_order": 0.8, "charge": -0.24}, {"atoms": "Si2–O1", "group": "OH₂", "length_ang": 1.865, "bond_order": 0.42, "charge": -0.72, "hydrogen_bonds_accepted": 0, "angle_from_the_leaving_atom": 88}, {"atoms": "Si2–O3", "group": "OH", "length_ang": 1.664, "bond_order": 0.73, "charge": -0.92, "hydrogen_bonds_accepted": 0, "angle_from_the_leaving_atom": 125}, {"atoms": "Si2–O4", "group": "OH", "length_ang": 1.675, "bond_order": 0.69, "charge": -0.9, "hydrogen_bonds_accepted": 1, "angle_from_the_leaving_atom": 119}, {"atoms": "Si2–O6", "group": "O(O)", "length_ang": 1.816, "bond_order": 0.52, "charge": -0.54, "hydrogen_bonds_accepted": 0, "angle_from_the_leaving_atom": 83}]}, {"point": "saddle 3", "what": "Between the two ends of its descents, H5–O6 forms, Si2–H5 breaks, O6–O7 breaks, H17 moves from O11 to O7 and H21 moves from O1 to O11.", "unstable_mode_per_cm": "632i", "that_mode_mostly_changes": ["H5–O6"], "free_energy_at_25_C_kJ_per_mol": {"ωB97M-V": 103.0, "PBE0-D3(BJ)": 82.3, "r²SCAN-D4": 45.3, "LC-ωPBE-D3(BJ)": 121.2, "ωB97M-V in C-PCM": 111.2}, "energy_without_thermal_terms_by_ωB97M-V_kJ_per_mol": 46.3, "centre": "Si2", "centre's_charge": 1.72, "centre's_neighbours": [{"atoms": "Si2–H5", "group": "H, which leaves", "length_ang": 1.582, "bond_order": 0.53, "charge": -0.17}, {"atoms": "Si2–O1", "group": "OH₂", "length_ang": 1.763, "bond_order": 0.51, "charge": -0.73, "hydrogen_bonds_accepted": 0, "angle_from_the_leaving_atom": 163}, {"atoms": "Si2–O3", "group": "OH", "length_ang": 1.669, "bond_order": 0.69, "charge": -0.89, "hydrogen_bonds_accepted": 1, "angle_from_the_leaving_atom": 98}, {"atoms": "Si2–O4", "group": "OH", "length_ang": 1.659, "bond_order": 0.72, "charge": -0.92, "hydrogen_bonds_accepted": 0, "angle_from_the_leaving_atom": 97}, {"atoms": "Si2–O6", "group": "O(O)", "length_ang": 1.69, "bond_order": 0.68, "charge": -0.55, "hydrogen_bonds_accepted": 0, "angle_from_the_leaving_atom": 64}], "other_changing_bonds": [{"atoms": "O1–H21", "length_ang": 1.039, "bond_order": 0.62}, {"atoms": "H5–O6", "length_ang": 1.733, "bond_order": 0.22}, {"atoms": "O6–O7", "length_ang": 1.702, "bond_order": 0.64}, {"atoms": "O11–H21", "length_ang": 1.49, "bond_order": 0.21}]}, {"point": "the products' complex", "molecules": "SiH₄O₄ + C₂H₄O₂ + 3 H₂O", "free_energy_at_25_C_kJ_per_mol": {"ωB97M-V": -439.9, "PBE0-D3(BJ)": -439.4, "r²SCAN-D4": -438.6, "LC-ωPBE-D3(BJ)": -441.0, "ωB97M-V in C-PCM": -437.1}, "energy_without_thermal_terms_by_ωB97M-V_kJ_per_mol": -504.0, "centre": "Si2", "centre's_charge": 1.95, "centre's_neighbours": [{"atoms": "Si2–H5", "group": "H(O), which leaves", "length_ang": 2.245, "bond_order": 0, "charge": 0.39}, {"atoms": "Si2–O1", "group": "OH", "length_ang": 1.648, "bond_order": 0.71, "charge": -0.9, "hydrogen_bonds_accepted": 1}, {"atoms": "Si2–O3", "group": "OH", "length_ang": 1.637, "bond_order": 0.75, "charge": -0.92, "hydrogen_bonds_accepted": 0}, {"atoms": "Si2–O4", "group": "OH", "length_ang": 1.627, "bond_order": 0.77, "charge": -0.94, "hydrogen_bonds_accepted": 0}, {"atoms": "Si2–O6", "group": "OH", "length_ang": 1.634, "bond_order": 0.76, "charge": -0.94, "hydrogen_bonds_accepted": 0}]}], "barrier": {"at_25_C_kJ_per_mol": {"ωB97M-V": 103.0, "PBE0-D3(BJ)": 82.3, "r²SCAN-D4": 54.3, "LC-ωPBE-D3(BJ)": 121.2, "ωB97M-V in C-PCM": 111.2}, "range_over_the_methods_kJ_per_mol": 66.9, "that_range_as_percent_of_ωB97M-V's_barrier": 65, "by_ωB97M-V_it_runs": "from the separate reactants to saddle 3", "its_parts_by_ωB97M-V_kJ_per_mol": {"energy_in_a_vacuum": 41.1, "the_continuum": 5.2, "zero_point_energy": 3.7, "thermal_enthalpy": -1.9, "minus_T_times_entropy": 55.0}, "the_same_rise_by_the_structures'_B3LYP-D4_kJ_per_mol": 79.4}, "rates": [{"celsius": 25, "barrier_by_ωB97M-V_kJ_per_mol": 103.0, "log10_of_the_rate_per_second_with_1_mol_per_L_of_etchant": {"ωB97M-V": -5.3, "PBE0-D3(BJ)": -1.6, "r²SCAN-D4": 3.3, "LC-ωPBE-D3(BJ)": -8.4, "ωB97M-V in C-PCM": -6.7}, "log10_of_the_dilute_rate_constant_from_the_separate_reactants_by_ωB97M-V_L_per_mol_s": -5.3}, {"celsius": 80, "barrier_by_ωB97M-V_kJ_per_mol": 113.4, "log10_of_the_rate_per_second_with_1_mol_per_L_of_etchant": {"ωB97M-V": -3.9, "PBE0-D3(BJ)": -0.8, "r²SCAN-D4": 3.3, "LC-ωPBE-D3(BJ)": -6.6, "ωB97M-V in C-PCM": -5.1}}], "another_path": {"mechanism": "oxidation in several steps", "points": ["the reactants' complex", "saddle 1", "intermediate 1", {"point": "saddle 4", "what": "Between the two ends of its descents, H5–O6 forms, Si2–H5 breaks and O6–O7 breaks.", "unstable_mode_per_cm": "578i", "that_mode_mostly_changes": ["H5–O6", "O6–O7"], "free_energy_at_25_C_kJ_per_mol": {"ωB97M-V": 103.2, "PBE0-D3(BJ)": 82.0, "r²SCAN-D4": 48.5, "LC-ωPBE-D3(BJ)": 118.4, "ωB97M-V in C-PCM": 111.5}, "energy_without_thermal_terms_by_ωB97M-V_kJ_per_mol": 39.5, "centre": "Si2", "centre's_charge": 1.71, "centre's_neighbours": [{"atoms": "Si2–H5", "group": "H, which leaves", "length_ang": 1.584, "bond_order": 0.56, "charge": -0.21}, {"atoms": "Si2–O1", "group": "OH", "length_ang": 1.712, "bond_order": 0.59, "charge": -0.86, "hydrogen_bonds_accepted": 1, "angle_from_the_leaving_atom": 164}, {"atoms": "Si2–O3", "group": "OH", "length_ang": 1.674, "bond_order": 0.69, "charge": -0.93, "hydrogen_bonds_accepted": 0, "angle_from_the_leaving_atom": 96}, {"atoms": "Si2–O4", "group": "OH", "length_ang": 1.685, "bond_order": 0.66, "charge": -0.88, "hydrogen_bonds_accepted": 1, "angle_from_the_leaving_atom": 94}, {"atoms": "Si2–O6", "group": "O(O)", "length_ang": 1.71, "bond_order": 0.64, "charge": -0.55, "hydrogen_bonds_accepted": 0, "angle_from_the_leaving_atom": 65}], "other_changing_bonds": [{"atoms": "H5–O6", "length_ang": 1.773, "bond_order": 0.19}, {"atoms": "O6–O7", "length_ang": 1.663, "bond_order": 0.69}]}, "the products' complex"], "barrier_at_25_C_kJ_per_mol": {"ωB97M-V": 103.2, "PBE0-D3(BJ)": 82.0, "r²SCAN-D4": 54.3, "LC-ωPBE-D3(BJ)": 118.4, "ωB97M-V in C-PCM": 111.5}}, "net_reaction": {"about": "That bond's reaction with the neutral reagent, between separate molecules in the continuum with no explicit water, each at 1 mol/L but for water, which is pure. The path's own products may differ from these, as by taking up water. Against eight measured equilibria, ωB97M-V's net reactions are 28 kJ/mol (109%) too favourable for the four in which HF replaces a borate's OH, and 6 (47%) off on average for the rest.", "smiles": "CC(=O)OO + O[SiH](O)O >> CC(=O)O + O[Si](O)(O)O", "free_energy_at_25_C_kJ_per_mol": {"ωB97M-V": -449.2, "PBE0-D3(BJ)": -441.1, "r²SCAN-D4": -438.6, "LC-ωPBE-D3(BJ)": -451.0, "CCSD(T)": -458.6, "ωB97M-V in C-PCM": -444.7}, "energy_without_thermal_terms_by_ωB97M-V_kJ_per_mol": -458.7}, "other_saddles_or_held_points": {"about": "These are the structures' own B3LYP-D4 energies, with no thermal terms, above the reactants' complex. None is on the paths above.", "list": [{"between": ["the reactants' complex", "the products' complex"], "is_a_saddle": true, "energy_kJ_per_mol": 89.1, "changing_bonds_ang": ["Si–H 1.56", "H–O 1.74", "O–O 1.68"]}]}, "starts_in_the_search": 7373, "series": ["Si–H, with OH or SiH₃ on the centre, in which what changes is the number of SiH₃ groups on the centre", "Si–H, with OH or GeH₃ on the centre, in which what changes is the number of GeH₃ groups on the centre", "Si–H, with H or OH on the centre, in which what changes is the number of OH groups on the centre", "Si–H, with OH or F on the centre, in which what changes is the number of F groups on the centre", "Si(OH)₃–H with each etchant"], "structures_ang": {"the separate cluster": ["O 0.189 -1.413 -0.868", "Si 0.120 0.157 -0.403", "O 1.232 0.567 0.734", "O -1.411 0.406 0.147", "H -0.138 -2.109 -0.278", "H 0.459 0.957 -1.584", "H 1.162 0.207 1.633", "H -1.613 1.229 0.619"], "the reactants' complex": ["O -2.856 0.646 1.573", "Si -2.234 -0.857 1.435", "O -1.740 -1.053 -0.133", "O -0.982 -1.165 2.444", "H -3.320 -1.785 1.787", "O -1.331 1.005 -1.734", "O -0.099 0.550 -2.301", "C 0.978 0.824 -1.539", "C 2.235 0.352 -2.198", "O 0.911 1.376 -0.456", "O 0.546 -2.393 -0.438", "O -1.167 2.640 0.950", "O 1.513 -0.631 1.482", "H -2.261 1.418 1.363", "H 0.957 -2.240 -1.302", "H -0.060 -0.940 2.164", "H -0.924 -1.609 -0.305", "H 2.878 1.228 -2.374", "H 2.756 -0.319 -1.499", "H 2.037 -0.164 -3.145", "H -1.570 0.237 -1.125", "H 1.070 -1.853 0.196", "H -0.683 2.952 1.730", "H -0.488 2.204 0.388", "H 2.306 -0.641 2.040", "H 1.529 0.217 0.998"], "saddle 1": ["O 0.524 1.881 2.876", "Si 0.086 0.880 1.574", "O 0.620 -0.603 2.146", "O 1.036 1.531 0.354", "H -1.338 1.237 1.605", "O -0.623 -0.400 0.062", "O -1.322 0.377 -0.910", "C -2.646 0.091 -0.961", "C -3.326 0.963 -1.975", "O -3.179 -0.748 -0.268", "O 0.930 -1.712 -1.247", "O 2.338 0.451 -1.808", "O 2.027 -2.666 0.963", "H 1.454 1.890 3.148", "H 0.940 -0.573 3.060", "H 1.499 2.341 0.617", "H 0.135 -1.065 -0.611", "H -2.610 1.558 -2.555", "H -4.015 1.634 -1.439", "H -3.921 0.324 -2.643", "H 1.415 -2.209 -0.525", "H 1.567 -1.005 -1.565", "H 3.286 0.419 -1.609", "H 1.921 0.891 -1.027", "H 1.522 -1.974 1.456", "H 1.680 -3.513 1.281"], "intermediate 1": ["O -1.608 0.303 1.405", "Si -0.148 0.811 0.535", "O 0.847 0.401 1.839", "O -0.440 -0.365 -0.629", "H -0.654 2.189 0.342", "O 1.460 1.315 -0.301", "O 1.256 2.163 -1.442", "C 1.297 1.514 -2.619", "C 1.262 2.474 -3.769", "O 1.359 0.300 -2.712", "O 0.569 -1.899 3.284", "O -1.770 -2.045 2.194", "O -1.296 -2.906 -0.194", "H -1.894 0.929 2.087", "H 1.786 0.619 1.728", "H 0.241 -0.383 -1.330", "H 0.571 -1.700 4.233", "H 1.011 3.492 -3.448", "H 0.537 2.113 -4.512", "H 2.260 2.476 -4.236", "H -0.891 -2.128 2.702", "H 0.741 -1.035 2.829", "H -1.643 -2.534 1.309", "H -1.763 -1.017 1.892", "H -1.009 -1.992 -0.455", "H -2.082 -3.097 -0.729"], "saddle 2": ["O -0.727 -1.156 2.511", "Si 0.580 -0.278 1.719", "O -0.476 1.007 1.435", "O 0.701 -1.390 0.454", "H 1.499 -0.431 2.879", "O 2.045 0.709 1.122", "O 1.837 1.525 -0.063", "C 2.160 0.932 -1.221", "C 1.941 1.857 -2.380", "O 2.539 -0.225 -1.304", "O -1.765 0.948 -1.091", "O -2.759 -1.909 1.195", "O -1.586 -1.715 -0.914", "H -0.417 -1.923 3.016", "H -0.035 1.836 1.196", "H 1.443 -1.201 -0.155", "H -1.118 1.348 -1.693", "H 0.978 1.586 -2.844", "H 2.737 1.699 -3.121", "H 1.903 2.908 -2.067", "H -3.476 -1.256 1.266", "H -1.353 1.015 -0.200", "H -2.284 -1.838 0.132", "H -1.979 -1.581 1.801", "H -1.715 -0.757 -1.164", "H -0.672 -1.708 -0.509"], "intermediate 2": ["O -1.336 0.197 1.771", "Si 0.144 0.827 0.826", "O 1.082 -0.029 1.901", "O -0.351 -0.005 -0.540", "H -0.369 2.195 1.050", "O 1.519 1.698 0.023", "O 2.692 0.906 -0.286", "C 2.718 0.424 -1.543", "C 4.046 -0.196 -1.851", "O 1.774 0.503 -2.309", "O -1.629 -2.414 1.949", "O -3.623 1.102 0.899", "O -2.958 -0.145 -1.410", "H -1.433 -0.802 1.852", "H 2.038 0.027 1.756", "H 0.218 0.168 -1.317", "H -1.465 -2.828 1.086", "H 4.625 -0.398 -0.941", "H 4.607 0.512 -2.484", "H 3.885 -1.120 -2.424", "H -4.389 0.692 1.330", "H -0.976 -2.819 2.543", "H -3.557 0.675 0.005", "H -2.238 0.563 1.488", "H -3.020 0.383 -2.220", "H -2.003 -0.116 -1.156"], "saddle 3": ["O -0.297 -1.028 -0.226", "Si -1.341 -0.083 -1.288", "O -2.711 -0.501 -0.431", "O -0.942 -1.045 -2.579", "H -1.974 1.097 -2.130", "O -0.688 1.454 -1.025", "O 0.497 1.673 0.178", "C 1.716 1.467 -0.248", "C 2.747 1.667 0.840", "O 2.017 1.110 -1.387", "O -0.142 -0.504 2.243", "O -2.837 -0.576 2.357", "O 2.020 -1.703 -1.108", "H 0.606 -1.346 -0.585", "H -3.520 -0.041 -0.704", "H -1.227 -0.719 -3.445", "H 0.145 0.422 2.299", "H 3.103 0.669 1.143", "H 2.336 2.184 1.717", "H 3.599 2.226 0.428", "H -0.206 -0.804 0.785", "H -1.113 -0.497 2.458", "H -2.874 -0.615 1.374", "H -3.196 -1.425 2.659", "H 1.987 -2.264 -1.899", "H 2.294 -0.818 -1.425"], "the products' complex": ["O -1.089 -1.193 0.474", "Si -2.095 -0.548 -0.661", "O -3.635 -1.093 -0.556", "O -1.637 -1.001 -2.154", "H -1.296 1.430 0.036", "O -2.107 1.062 -0.389", "O 0.215 0.180 2.294", "C 0.527 1.413 1.956", "C 1.370 2.133 2.963", "O 0.162 1.921 0.890", "O 1.716 1.263 -1.437", "O 1.046 -1.165 -2.426", "O 0.749 -2.914 -0.327", "H -0.450 -1.920 0.206", "H -4.188 -0.774 0.172", "H -0.666 -1.060 -2.349", "H 1.545 1.968 -2.080", "H 2.364 1.659 2.992", "H 0.928 2.030 3.965", "H 1.473 3.190 2.694", "H -0.310 -0.299 1.575", "H 1.153 1.484 -0.669", "H 1.349 -0.275 -2.103", "H 1.477 -1.309 -3.282", "H 0.414 -3.769 -0.637", "H 0.984 -2.414 -1.145"], "saddle 4": ["O -0.493 -1.146 0.657", "Si -2.014 -0.794 -0.047", "O -2.828 -2.067 0.674", "O -1.437 -1.098 -1.600", "H -3.312 -0.052 -0.569", "O -2.248 0.779 0.580", "O -1.163 1.347 1.706", "C -0.117 1.912 1.157", "C 0.915 2.332 2.176", "O 0.045 2.059 -0.055", "O 0.857 -2.150 -2.581", "O 2.483 1.271 -0.953", "O 1.806 -1.148 -0.423", "H 0.893 -1.094 0.058", "H -3.787 -2.059 0.542", "H -2.058 -0.869 -2.307", "H 0.829 -3.120 -2.594", "H 1.360 3.288 1.869", "H 1.705 1.563 2.177", "H 0.493 2.407 3.186", "H -0.445 -1.064 1.619", "H -0.048 -1.860 -2.296", "H 3.202 1.606 -0.394", "H 1.668 1.736 -0.643", "H 1.572 -1.590 -1.317", "H 2.120 -0.190 -0.622"]}, "run_times": ["search by a learned potential (OrbMol-v2) plus a model of solvation (26 atoms): 939 s on 32 vCPUs (AMD EPYC).", "convergence of saddles, with the descents to their ends, by B3LYP-D4 in C-PCM water, in PySCF, 5 runs (26 atoms): 645 to 1,028 s each on 8 vCPUs (AMD EPYC).", "relaxation of the lowest candidates by B3LYP-D4 in C-PCM water, in PySCF, 4 runs (26 atoms): 360 to 475 s each on 8 vCPUs (AMD EPYC, Intel Xeon).", "vibrations by B3LYP-D4 in C-PCM water, in PySCF, 9 runs (18 to 26 atoms): 214 to 869 s each on 16 vCPUs (AMD EPYC, Intel Xeon).", "search by a learned potential (OrbMol-v2) plus a model of solvation, 4 runs (8 to 9 atoms): 22 to 279 s each on 4 vCPUs (AMD EPYC).", "relaxation of the lowest candidates by B3LYP-D4 in C-PCM water, in PySCF, 5 runs (8 to 18 atoms): 30 to 246 s each on 4 vCPUs (AMD EPYC).", "vibrations by B3LYP-D4 in C-PCM water, in PySCF, 4 runs (8 to 9 atoms): 50 to 63 s each on 4 vCPUs (AMD EPYC).", "search by a learned potential (OrbMol-v2) plus a model of solvation (18 atoms): 634 s on 16 vCPUs (AMD EPYC).", "def2-TZVPD single points in PySCF, in four functionals in SMD water, and in ωB97M-V also in C-PCM and a vacuum, 13 runs (8 to 26 atoms): 44 to 1,365 s each on 4 vCPUs (AMD EPYC, Intel Xeon)."]}